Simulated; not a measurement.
{"formula": "Al4Sb3As", "space_group": "P-43m", "property": "a dopant's or impurity's charge states, levels and formation energy", "of": {"defect": "interstitial Cl"}, "series": ["Guests between the atoms in Al4Sb3As (P-43m)", "Cl between the atoms in different crystals"], "results": {"r²SCAN+rVV10": {"method": {"name": "r²SCAN+rVV10 supercell at one k-point, searched from several starting structures in PBEsol, corrected for its size, and set against HSE06's band edges, with the energies of the states that are stable or nearly so from a larger supercell of 96 atoms at four k-points", "program": "VASP 6.6.1 for the supercells and the alignment of the band edges, and our DFT code for the host's permittivities, gap in HSE06 and competing phases, with our own scripts for the search, the relaxations and the size correction", "known_error": "As it's run here, against 10 measured levels of interstitials (all in Si or Ge), this method was 0.08 eV off on average, or 7% of the gap (18% at worst), where guessing mid-gap is 27% off. Any that it didn't find in the gap (2) count as at its edge. That passed our mark. The tests of the method as it's run here weren't blind: the calculation, and our rules for which values count, were refined after results on those cases had been seen, though nothing was fitted to them. Formation energies were checked only for 8 interstitial 3d metals in Si, and were 0.43 eV (16%) from measured ones on average, and mostly too low.", "formation_energies": "They are VASP's, all lowered by 0.01 eV, which is our DFT code's difference from it on single points at a charge of −1, each with its own elements. That is because VASP's PAW files here are lighter."}, "values": {"host_band_gap_in_HSE06_eV": 1.42, "stable_charges": [1, -1], "transition_levels": [{"charges": "+1/-1", "above_valence_band_eV": 0.56, "below_conduction_band_eV": 0.87}], "formation_energy_with_fermi_level_at_valence_band_top_eV": {"+1": 2.23, "0": 3.02, "-1": 3.34}, "formation_energy_with_fermi_level_in_mid_gap_eV": 2.63, "growth_for_these_energies": {"favours_the_defect": "most", "chemical_potentials_from_elements_at_0_K_eV": {"Cl": -2.31}, "in_equilibrium_with": ["the phases into which the crystal would decompose, in its place", "elemental Sb", "solid AlSb from the Materials Project", "solid AlCl₃ from the Materials Project"]}, "capture_of_a_carrier": {"check_of_the_relaxation_energy": {"method": "r²SCAN+rVV10 in VASP, on its own structures, corrected for each cell's size", "in_the_first_supercell_at_one_k_point_eV": 1.24, "in_96_atoms_with_four_k_points_eV": 1.18, "note": "If the defect's level is nearly degenerate, those four can hide a real Jahn–Teller distortion, and that cell's value may itself be too low."}, "charge_before": 0, "captures": "electron", "zero_phonon_line_eV": 1.1, "relaxation_energy_eV": 1.24, "mean_phonon_energy_meV": null, "huang_rhys_factor": null, "classical_barrier_to_nonradiative_capture_eV": null, "emission_peak_if_radiative_eV": null, "emission_width_at_300_K_eV": null}}, "bader_charges": {"method": "Bader's partition of r²SCAN+rVV10's density in our DFT code, on VASP's structures and spins, in units of e. They are usually much smaller than formal charges.", "by_the_cell's_charge": {"+1": {"guest": -0.73, "nearest_neighbours": [{"element": "Al", "count": 1, "mean_charge": 1.94, "in_the_perfect_crystal": 1.91}, {"element": "As", "count": 1, "mean_charge": -1.05, "in_the_perfect_crystal": -2.03}]}, "−1": {"guest": -1.04, "nearest_neighbours": [{"element": "Al", "count": 4, "mean_charge": 1.93, "in_the_perfect_crystal": 1.91}]}}}, "second_code": {"method": "Our DFT code repeated the stable states in r²SCAN+rVV10 as single points on VASP's structures and spins, with its own PAW files and its own energies of the elements. It then searched each for a lower electronic state, with the spin free and the atoms held. The structures, the band edges, any change in a larger supercell and any hydrogen-like estimate are taken from the first calculation, so those aren't checked.", "levels_above_valence_band": {"(+1/−1)": {"VASP_eV": 0.56, "dft_eV": 0.58, "difference_as_percent_of_the_gap": 1.5}}, "formation_energy_from_the_elements_in_mid_gap": {"VASP_eV": 0.33, "dft_eV": 0.32, "difference_as_percent": -3.3}, "search_by_charge": {"+1": "It found no state more than 0.05 eV lower.", "−1": "It found no state more than 0.05 eV lower."}}}, "HSE06": {"method": {"name": "HSE06 supercell at one k-point, with the atoms relaxed from where r²SCAN+rVV10 left them after a search in PBEsol, and corrected for its size, with r²SCAN+rVV10's changes of energy in a larger supercell of 96 atoms at four k-points", "program": "Our DFT code, after the semilocal runs in VASP 6.6.1, with our own scripts for the search, the relaxations and the size correction", "known_error": "As it's run here, against 9 measured levels of interstitials (all in Si or Ge), this method was 0.13 eV off on average, or 12% of the gap (28% at worst), where guessing mid-gap is 26% off. Any that it didn't find in the gap (2) count as at its edge. That missed our pass mark, since it lacked over a fifth of the levels. It gave no value for 1 more. The tests of the method as it's run here weren't blind: the calculation, and our rules for which values count, were refined after results on those cases had been seen, though nothing was fitted to them."}, "values": {"host_band_gap_eV": 1.42, "stable_charges": [1, -1], "transition_levels": [{"charges": "+1/-1", "above_valence_band_eV": 0.52, "below_conduction_band_eV": 0.9}]}}, "DD-RSH-CAM": {"method": {"name": "DD-RSH-CAM supercell at one k-point, with the atoms relaxed from where r²SCAN+rVV10 left them after a search in PBEsol, and corrected for its size, with r²SCAN+rVV10's changes of energy in a larger supercell of 96 atoms at four k-points", "program": "Our DFT code, after the semilocal runs in VASP 6.6.1, with our own scripts for the search, the relaxations and the size correction", "known_error": "As it's run here, against 9 measured levels of interstitials (all in Si or Ge), this method was 0.23 eV off on average, or 20% of the gap (54% at worst), and mostly too high, where guessing mid-gap is 26% off. Any that it didn't find in the gap (2) count as at its edge. That missed our pass mark, since it lacked over a fifth of the levels. It gave no value for 1 more. The tests of the method as it's run here weren't blind: the calculation, and our rules for which values count, were refined after results on those cases had been seen, though nothing was fitted to them."}, "values": {"host_band_gap_eV": 1.47, "stable_charges": [1, -1], "transition_levels": [{"charges": "+1/-1", "above_valence_band_eV": 0.54, "below_conduction_band_eV": 0.93}]}}}, "agreement": "The functionals r²SCAN+rVV10, HSE06 and DD-RSH-CAM agree that this defect can turn positive (a donor level) or negative (an acceptor level), and that it is stable at a charge of +1 and −1. A level counts here however deep it is, and needn't dope the crystal. The one level that can be compared is (+1/−1): r²SCAN+rVV10, HSE06 and DD-RSH-CAM put it 39%, 37% and 37% of the way up their gaps, and differ by 2% of the gap. These results aren't independent: the hybrids start from r²SCAN+rVV10's structures and spins, or from each other's, and try no other charge, and r²SCAN+rVV10 takes HSE06's band edges.", "formation_energy_from_the_elements_in_mid_gap": {"about": "The guest comes from its element at 0 K, and any atom that it replaces returns to its own, so no compound limits their chemical potentials. The Fermi level is in the middle of HSE06's gap, and each method has its own lowest charge there. The elements have r²SCAN's structures and magnetic orders in each method, but for weak moments and moves worth under 0.05 eV, and any change that r²SCAN found in a larger supercell is added in each. Unless it's noted otherwise, the r²SCAN and rev-vdW-DF2 values are VASP's, shifted by our DFT code's difference from it on single points in r²SCAN. The HSE06 value comes from the same code and supercells as its levels, with no dispersion forces. The rev-vdW-DF2 value comes from single points in VASP on r²SCAN's structures and spins, at each charge within 0.5 eV of the lowest in r²SCAN. HSE06's and rev-vdW-DF2's formation energies haven't been checked against measurements.", "r²SCAN+rVV10": {"program": "VASP, shifted towards our DFT code", "charge": -1, "energy_eV": 0.32}, "HSE06": {"program": "our DFT code", "charge": -1, "energy_eV": 0.55, "by_charge_with_fermi_level_at_valence_band_top_eV": {"+1": 0.22, "−1": 1.26}}, "rev-vdW-DF2": {"program": "VASP, shifted towards our DFT code", "charge": -1, "energy_eV": 0.22}, "agreement": {"on_the_sign": "they agree", "spread_eV": 0.33, "spread_as_percent_of_the_mean_size": 91}}, "explaining_quantities": {"about": "These are for the first supercell, and the charges that came out stable, except those whose energy is only an estimate. Each functional relaxes from the last one's structure, and stops once it's predicted to gain under 8 meV more (16 in r²SCAN, after its first step), so distances may be a few hundredths of an Å off its own minimum, or still the last one's. One k-point can split bonds that should be equal, by as much as 6% for a soft centre in a narrow gap, and so a splitting of that size doesn't show a real distortion. A guest's move off its site may be false too. Orbitals are Kohn–Sham ones at the supercell's one k-point, which misses the band edges, and count from that functional's own valence-band top with no correction for the cell's charge, so they aren't transition levels. The nearest atoms needn't all be bonded.", "host_band_edges_on_r²SCAN+rVV10's_structure_with_the_mean_potentials_aligned": {"r²SCAN+rVV10": {"valence_band_top_eV": 0.0, "conduction_band_bottom_eV": 1.13}, "HSE06": {"valence_band_top_eV": -0.26, "conduction_band_bottom_eV": 1.17}}, "host_static_permittivity_in_r²SCAN_principal_values": [11.3, 11.3, 11.3], "r²SCAN+rVV10": {"moments_and_shares": "within VASP's atomic spheres", "by_charge": {"+1": {"nearest_atoms_Å": {"Al": [2.26, 3.21], "As": [2.35], "Sb": [3.09]}, "largest_move_of_a_host_atom_Å": 0.89, "the_cell's_moment_μB": 0, "highest_filled_orbital": {"eV": -0.57, "percent_on_the_guest": 0}, "lowest_empty_orbital": {"eV": 1.07, "percent_on_the_guest": 23}}, "-1": {"no_atom_moved_in_this_functional": true, "nearest_atoms_Å": {"Al": [2.5, 2.51, 2.51, 2.52], "As": [3.09, 3.11]}, "largest_move_of_a_host_atom_Å": 0.16, "the_cell's_moment_μB": 0, "highest_filled_orbital": {"eV": -0.36, "percent_on_the_guest": 13}, "lowest_empty_orbital": {"eV": 1.65, "percent_on_the_guest": 1}}}}, "HSE06": {"moments_and_shares": "Hirshfeld's and Voronoi's, in our DFT code", "by_charge": {"+1": {"nearest_atoms_Å": {"Al": [2.27, 3.21], "As": [2.32], "Sb": [3.1]}, "largest_move_of_a_host_atom_Å": 0.88, "the_cell's_moment_μB": 0, "highest_filled_orbital": {"eV": -0.61, "percent_on_the_guest": 0}, "lowest_empty_orbital": {"eV": 1.56, "percent_on_the_guest": 12}}, "-1": {"no_atom_moved_in_this_functional": true, "nearest_atoms_Å": {"Al": [2.51, 2.51, 2.51, 2.53], "As": [3.09, 3.11]}, "largest_move_of_a_host_atom_Å": 0.16, "the_cell's_moment_μB": 0, "highest_filled_orbital": {"eV": -0.4, "percent_on_the_guest": 7}, "lowest_empty_orbital": {"eV": 1.99, "percent_on_the_guest": 2}}}}, "DD-RSH-CAM": {"moments_and_shares": "Hirshfeld's and Voronoi's, in our DFT code", "by_charge": {"+1": {"nearest_atoms_Å": {"Al": [2.26, 3.2], "As": [2.32], "Sb": [3.09]}, "largest_move_of_a_host_atom_Å": 0.88, "the_cell's_moment_μB": 0, "highest_filled_orbital": {"eV": -0.61, "percent_on_the_guest": 0}, "lowest_empty_orbital": {"eV": 1.63, "percent_on_the_guest": 12}}, "-1": {"no_atom_moved_in_this_functional": true, "nearest_atoms_Å": {"Al": [2.51, 2.51, 2.51, 2.53], "As": [3.09, 3.11]}, "largest_move_of_a_host_atom_Å": 0.16, "the_cell's_moment_μB": 0, "highest_filled_orbital": {"eV": -0.41, "percent_on_the_guest": 6}, "lowest_empty_orbital": {"eV": 2.03, "percent_on_the_guest": 2}}}}}, "structure": {"host": {"relaxed_in": "r²SCAN+rVV10", "relaxed_by": "our DFT code", "cell": {"a": 6.035}, "sites": [["Al", "4e", 0.2401, 0.2401, 0.2401], ["Sb", "3c", 0, 0.5, 0.5], ["As", "1a", 0, 0, 0]], "starting_structure": "an ordered model of a disordered alloy, made by putting other elements into a structure from the Materials Project or the Crystallography Open Database and relaxing it with the learned potential PET-OMat"}, "defect_in_r²SCAN+rVV10": {"supercell_vectors_Å": [[-6.035, -6.035, 6.035], [-6.035, 6.035, 6.035], [-6.035, 0.0, -12.07]], "the_16_nearest_atoms_from_the_guest_by_charge_Å": {"+1": [["Al", 1.89, 0.88, 0.88], ["As", -0.46, -1.65, -1.62], ["Sb", -0.01, 2.17, 2.19], ["Al", -1.66, 0.29, -2.73], ["Al", -1.67, -2.76, 0.32], ["Sb", -3.01, 1.89, -1.07], ["Sb", -3.04, -1.11, 1.9], ["Al", -1.43, 3.49, 0.36], ["Al", -1.47, 0.35, 3.48], ["Sb", 3.07, -1.12, 2.03], ["Sb", 3.09, 2.03, -1.12], ["Al", 1.55, -2.68, -2.65], ["Sb", -0.03, 1.89, -4.06], ["Sb", -0.03, -4.1, 1.91], ["Al", 1.39, -2.53, 3.51], ["Al", 1.42, 3.51, -2.53]], "-1": [["Al", 1.41, -1.51, 1.41], ["Al", -1.44, 1.49, 1.41], ["Al", 1.43, 1.49, -1.43], ["Al", -1.43, -1.51, -1.44], ["As", -0.01, 3.09, -0.01], ["As", -0.01, -3.11, -0.01], ["Sb", -0.02, -0.02, 3.16], ["Sb", 3.17, -0.01, 0.0], ["Sb", 0.0, -0.01, -3.18], ["Sb", -3.18, -0.01, -0.02], ["Al", 1.43, 4.49, 1.43], ["Al", -1.45, 4.49, -1.45], ["Al", -1.45, -4.5, 1.45], ["Al", 1.44, -4.5, -1.47], ["Al", 1.44, 1.57, 4.64], ["Al", 4.63, -1.62, -1.47]]}}}, "notes": {"on all the methods": ["Charges from +1 to −1 were calculated, in a supercell of 48 atoms whose images lie 10.5 Å apart. There, at one mean-value k-point, away from Γ, VASP relaxed 97 defect structures with PBEsol, and then, with r²SCAN+rVV10, the best at each charge that the defect held. A relaxation stops, often at its first step in the second functional, once it is predicted to gain under 4 meV more in the first or 8 meV in the second (16 after its first step), and that gain is counted. One that runs out of steps may have up to 50 meV left. The size correction (after Kumagai and Oba) uses a static permittivity of 11.3. Of the structures in PBEsol, 72 began from random places, at charges of +1, 0 and −1, and one of these came to no usable end. An earlier best structure at each such charge was also relaxed further in PBEsol, towards a tolerance of 0.2 meV. Where PBEsol left other forms near the best there, the lowest few were relaxed in r²SCAN+rVV10 too. Last, five in PBEsol began from the best structure of a nearby charge. That stage found no clearly lower state that is counted. Since the first supercell's size can decide between close structures, two more of them, at a charge of +1, were relaxed in r²SCAN+rVV10 in a larger one too. No clearly lower state came of that.", "Only its likeliest places and some random ones were calculated, so a lower one may have been missed.", "A guest that takes a host atom's site, and leaves that atom between the others, can count as this defect too, but the search often misses such forms. The values aren't compared with those of the two as separate defects, which may cost less.", "Only the nearest neighbours are listed, so longer bonds may be left out.", "Every value leaves out spin–orbit coupling, which in r²SCAN+rVV10 narrows the host's gap by 0.18 eV (16%).", "The host was relaxed with its symmetry kept. On a coarser k-mesh that both codes took, VASP's gap with the supercell's PAW files differs from our DFT code's in HSE06 by +0.018 eV (+1.3%), and in DD-RSH-CAM by +0.088 eV (+6.0%). The conduction-band bottom is set by our DFT code's gap, so depths below it from VASP's cells would change by as much against VASP's own.", "DD-RSH-CAM's share of exact exchange comes from the electronic permittivity in r²SCAN, and wasn't made self-consistent. Fitted to the screening in the random-phase approximation on r²SCAN's bands, its inverse range is 1.16 Å⁻¹.", "The search can still miss a lower structure. In 91 settled defects of a random sample, twelve further random starting structures at each charge that they held lowered the least energy at some Fermi level by over 0.1 eV in 11, in r²SCAN's first supercell. The median of those falls was 0.4 eV (17% of the gap), and the largest 1.9 eV. Counting unstable charges too, 27 of 424 states fell by over 0.1 eV. This record's search had one more round than was tested there, and how often that still misses a structure wasn't measured.", "To scale any error here, 0.1 eV is 7% of this crystal's gap in HSE06. The tests and other runs of ours that the methods' notes cite mostly used earlier builds of the programs."], "on r²SCAN+rVV10": ["Aligned by the mean electrostatic potential, HSE06's valence-band top lies 0.26 eV below r²SCAN+rVV10's, and its conduction-band bottom 0.04 eV above r²SCAN+rVV10's, whose gap is 1.13 eV with the supercell's settings. Unless it is said below, a deep level stays put while those edges move, so its depth changes by that edge's shift.", "With r²SCAN+rVV10, VASP also relaxed the states that are stable or nearly so in a larger supercell, of 96 atoms whose images lie 14.8 Å apart, and corrected them likewise. That changed their energies by −0.03 eV at +1, −0.04 eV at 0 and 0.00 eV at −1. In that cell they and the perfect crystal were last relaxed with four k-points in place of one, which by itself changed their energies by up to 0.08 eV. The results include those changes, while the structures and the relaxation that follows a capture are the first cell's. Any other charge takes the change of the nearest one that was repeated. Counting from the valence-band top, the first cell alone gave (+1/−1) at 0.54 eV.", "The level (+1/−1) takes more than one electron at once (negative U), and there the charge 0 lies 0.23 eV higher.", "At a charge of −1, it has 4 Al at 2.51 Å. At a charge of +1, it has 1 Al at 2.26 Å and 1 As at 2.35 Å, and one As atom has moved 0.9 Å away from it.", "These energies put the crystal 26 meV per atom above its competing phases of other formulas, which is within the functional's error, so it is taken as level with them, which narrows the chemical potentials' range or fixes them. From its element at 0 K, whatever else that would form, it costs 2.31 eV less.", "At a charge of 0 the defect can capture an electron from the conduction-band bottom, which frees 1.10 eV. The atoms then rearrange, by 18.8 amu^½ Å in mass-weighted distance, and give 1.24 eV to phonons, which is more than that, so it gives off no light. An atom moves by 1.5 Å or more, even to the nearest copy of the final structure. Any error in HSE06's gap passes into these energies. So this capture's relaxation probably includes a step from one well to another, which one pair of parabolas doesn't describe, and no phonon energy, Huang–Rhys factor, barrier or width is given. This capture is at the level (0/−1), 0.33 eV above the valence-band top and 1.10 eV below the conduction-band bottom. That isn't among the levels above, since the state at a charge of 0 misses being stable by 0.23 eV where it comes nearest. In that state, with one unpaired electron and 58% of the atoms' spin on one As, it has 1 Al at 2.18 Å, and one As atom has moved 1.3 Å away from it. In our tests of an earlier version of this method in GaN, emission peaks were 0.15 to 0.9 eV too low, or 4 to 26% of its gap.", "Cl₂ is taken as no richer than at 1000 K and 1 bar, and all else is at 0 K.", "The chemical potentials rest on energies at 0 K in r²SCAN+rVV10, by our DFT code, of the elements, the host and any competing phases, each relaxed within its symmetry and searched for lower magnetic states in small cells. Those phases were picked from lists of known and predicted crystals by earlier calculations and learned potentials' estimates, so one may have been missed. Unmeasured cells that seem to be only the host with a little of the guest weren't counted."], "on HSE06": ["Our DFT code then relaxed the perfect cell and three of the defect's structures in HSE06, on the same lattice but without dispersion forces. The perfect cell's atoms moved by up to 0.01 Å, which gained 0.00 eV, and the defect's structures were given the same moves beforehand. The valence-band top and the gap of 1.42 eV are HSE06's by our DFT code for the crystal's own cell, whose atoms were relaxed likewise, but on a k-mesh and with its symmetry kept. That hardly changed the gap.", "At each structure's end our DFT code searched for a lower electronic state, with the net spin free. The atoms were held in that search, so it can miss a state that is lower only once they have moved. For the states that count it found none more than 0.03 eV lower.", "With r²SCAN+rVV10, VASP also relaxed the states that are stable or nearly so in a larger supercell, of 96 atoms whose images lie 14.8 Å apart, and corrected them likewise. That changed their energies by −0.03 eV at +1, −0.04 eV at 0 and 0.00 eV at −1. In that cell they and the perfect crystal were last relaxed with four k-points in place of one, which by itself changed their energies by up to 0.08 eV. HSE06 wasn't run in that cell, and its energies at those charges are given the same changes. Any other charge takes the change of the nearest one that was repeated.", "As the Fermi level rises through the gap, the defect's charge goes from +1 to −1. (+1/−1) lies 0.52 eV above the valence-band top and 0.90 eV below the conduction-band bottom. It takes more than one electron at once (negative U), and there the charge 0 lies 0.26 eV higher.", "Counting from the valence-band top, the study from r²SCAN+rVV10's energies, in the same gap, has (+1/−1) at 0.56 eV.", "At a charge of −1, it has 4 Al at 2.51 Å. At a charge of +1, it has 1 Al at 2.27 Å and 1 As at 2.32 Å, and one As atom has moved 0.9 Å away from it.", "The defect's own relaxation in HSE06 gained 0.02 eV at +1, 0.00 eV at 0 and 0.00 eV at −1.", "The following capture's numbers are only for information, and aren't settled, since one of its two states isn't counted as stable. At a charge of 0 the defect can capture an electron from the conduction-band bottom, which frees 1.16 eV. The atoms then rearrange, by 18.8 amu^½ Å in mass-weighted distance, and give 1.26 eV to phonons, which is more than that, so it gives off no light. An atom moves by 1.5 Å or more, even to the nearest copy of the final structure. Any error in HSE06's gap passes into these energies. So this capture's relaxation probably includes a step from one well to another, which one pair of parabolas doesn't describe, and no phonon energy, Huang–Rhys factor, barrier or width is given. This capture is at the level (0/−1), 0.26 eV above the valence-band top and 1.16 eV below the conduction-band bottom. That isn't among the levels above, since the state at a charge of 0 misses being stable by 0.26 eV where it comes nearest. In that state, with one unpaired electron and 50% of the atoms' spin on one As, it has 1 Al at 2.19 Å, and one As atom has moved 1.3 Å away from it."], "on DD-RSH-CAM": ["Our DFT code then relaxed the perfect cell and three of the defect's structures in DD-RSH-CAM, on the same lattice but without dispersion forces. The perfect cell's atoms hardly moved. The valence-band top and the gap of 1.47 eV are DD-RSH-CAM's by our DFT code for the crystal's own cell, whose atoms were relaxed likewise, but on a k-mesh and with its symmetry kept. That hardly changed the gap. DD-RSH-CAM's share of exact exchange falls from 100% at short range to 10% at long range, which is the inverse of the crystal's electronic permittivity, and is half way between at 0.4 Å.", "At each structure's end our DFT code searched for a lower electronic state, with the net spin free. The atoms were held in that search, so it can miss a state that is lower only once they have moved. For the states that count it found none more than 0.03 eV lower.", "With r²SCAN+rVV10, VASP also relaxed the states that are stable or nearly so in a larger supercell, of 96 atoms whose images lie 14.8 Å apart, and corrected them likewise. That changed their energies by −0.03 eV at +1, −0.04 eV at 0 and 0.00 eV at −1. In that cell they and the perfect crystal were last relaxed with four k-points in place of one, which by itself changed their energies by up to 0.08 eV. DD-RSH-CAM wasn't run in that cell, and its energies at those charges are given the same changes. Any other charge takes the change of the nearest one that was repeated.", "As the Fermi level rises through the gap, the defect's charge goes from +1 to −1. (+1/−1) lies 0.54 eV above the valence-band top and 0.93 eV below the conduction-band bottom. It takes more than one electron at once (negative U), and there the charge 0 lies 0.27 eV higher.", "Counting from the valence-band top, the study from r²SCAN+rVV10's energies, in HSE06's gap of 1.4 eV, has (+1/−1) at 0.56 eV. That puts (+1/−1) 0.87 eV below HSE06's conduction-band bottom.", "At a charge of −1, it has 4 Al at 2.51 Å. At a charge of +1, it has 1 Al at 2.26 Å and 1 As at 2.32 Å, and one As atom has moved 0.9 Å away from it.", "The defect's own relaxation in DD-RSH-CAM gained 0.01 eV at +1, 0.00 eV at 0 and 0.00 eV at −1.", "The following capture's numbers are only for information, and aren't settled, since one of its two states isn't counted as stable. At a charge of 0 the defect can capture an electron from the conduction-band bottom, which frees 1.20 eV. The atoms then rearrange, by 18.7 amu^½ Å in mass-weighted distance, and give 1.26 eV to phonons, which is more than that, so it gives off no light. An atom moves by 1.5 Å or more, even to the nearest copy of the final structure. Any error in DD-RSH-CAM's gap passes into these energies. So this capture's relaxation probably includes a step from one well to another, which one pair of parabolas doesn't describe, and no phonon energy, Huang–Rhys factor, barrier or width is given. This capture is at the level (0/−1), 0.27 eV above the valence-band top and 1.20 eV below the conduction-band bottom. That isn't among the levels above, since the state at a charge of 0 misses being stable by 0.27 eV where it comes nearest. In that state, with one unpaired electron and 49% of the atoms' spin on one As, it has 1 Al at 2.17 Å, and one As atom has moved 1.3 Å away from it."]}, "run_times": ["HSE06 single point, with a search for lower states, in our DFT code, 2 runs (48 to 49 atoms): 149 to 426 s each on 8 vCPUs (Intel Xeon).", "HSE06 relaxation, with a search for lower states, in our DFT code, 5 runs (48 to 49 atoms): 163 to 576 s each on 8 vCPUs (AMD EPYC, Intel Xeon).", "HSE06 band edges of the host in our DFT code, 2 runs (8 atoms): 25 to 30 s each on 16 vCPUs (Intel Xeon).", "HSE06 relaxation of the host's own cell in our DFT code (8 atoms): 12 s on 8 vCPUs (Intel Xeon).", "DD-RSH-CAM single point, with a search for lower states, in our DFT code, 2 runs (48 to 49 atoms): 274 to 364 s each on 8 vCPUs (Intel Xeon).", "DD-RSH-CAM relaxation, with a search for lower states, in our DFT code, 5 runs (48 to 49 atoms): 224 to 1,079 s each on 8 vCPUs (AMD EPYC, Intel Xeon).", "DD-RSH-CAM band edges of the host in our DFT code, 2 runs (8 atoms): 16 to 66 s each on 16 vCPUs (AMD EPYC, Intel Xeon).", "DD-RSH-CAM relaxation of the host's own cell in our DFT code (8 atoms): 22 s on 8 vCPUs (Intel Xeon).", "HSE06 single point of a reference in our DFT code (2 atoms): 5 s on 8 vCPUs (AMD EPYC).", "r²SCAN+rVV10 single point, with a search for lower states, in our DFT code, 3 runs (48 to 49 atoms): 94 to 140 s each on 8 vCPUs (Intel Xeon).", "r²SCAN+rVV10 single point of a reference in our DFT code (2 atoms): 3 s on 8 vCPUs (AMD EPYC)."]}